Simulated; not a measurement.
{"formula": "CsAlSiO4", "space_group": "Pna2_1", "property": "second-order optical susceptibility", "method": {"name": "r²SCAN perturbation theory to third order, for the electrons at low frequency with the ions held", "program": "The DFT code, with our own scripts for the figures over directions", "known_error": "In our tests on 17 crystals with gaps over 1.5 eV in r²SCAN, a main entry was typically 15% from the one measured with infrared light and at worst 3 times it, in NaNO₂, and small entries were far rougher."}, "notes": ["The response has local fields but no excitons, and keeps r²SCAN's own gap, which is about 5.4 eV on its k-mesh, though a mesh can miss the band edges.", "d is half of χ⁽²⁾, in Voigt's notation with x, y and z along a, b and c. Symmetry, and Kleinman's at low frequency, gives the entries that aren't listed, and all change sign in the inverted crystal.", "A powder's d is Kurtz and Perry's root mean square over orientations, which ignores phase matching. The largest d is a size, without its sign.", "Miller's ratio is the powder's d over the cube of the mean linear susceptibility.", "A direction in square brackets is a lattice vector's.", "The remaining notes are on the crystal's structure and ground state.", "The gap in r²SCAN is typically 20 to 30% too narrow, by our tests."], "values": {"powder_d_pm_per_V": 0.19, "largest_d_with_pump_and_harmonic_polarised_alike_pm_per_V": 0.3, "light_polarised_for_that_d": "along [011]", "d_pm_per_V": {"d32": -0.29, "d33": 0.24, "d31": -0.01}, "refractive_indices_for_light_polarised": {"along a": 1.585, "along b": 1.585, "along c": 1.585}, "miller_ratio_pm_per_V": 0.056}, "measured": ["Measured on CsAlSiO4 (phase not stated): refractive index 1.574 (at 589 nm).", "Measured on CsAlSiO4 (phase not stated): refractive index 1.574 (at 589 nm, optically isotropic)."], "structure": {"cell": {"a": 8.938, "b": 9.445, "c": 5.435}, "sites": [["Cs", "4a", 0.0007, 0.2017, 0], ["Al", "4a", 0.1833, 0.5842, -0.0087], ["Si", "4a", 0.19, 0.4154, 0.491], ["O", "4a", 0.0099, 0.4116, 0.4908], ["O", "4a", 0.2483, 1.0132, 0.7661], ["O", "4a", 0.2474, 0.7563, 0.9552], ["O", "4a", 0.2481, 0.9808, 0.2486]], "relaxed_in": "r²SCAN", "starting_structure": "a measured one from the Crystallography Open Database"}, "ground_state": {"method": "r²SCAN", "program": "dft", "energy_above_hull_meV_per_atom": 0, "magnetic_order": "none"}, "run_times": {"this_property": ["r²SCAN DFPT Raman tensors and χ⁽²⁾ with their ground state (28 atoms, 12 k-points, 36-point k-mesh for the density and further k-points of its own for the field's response): 53 s on 16 vCPUs (AMD EPYC)."]}}